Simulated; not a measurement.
{"formula": "YOF", "space_group": "R-3m", "property": "a dopant's or impurity's charge states, levels and formation energy", "of": {"defect": "Gd on Y's site"}, "series": ["Guests on Y's site in YOF (R-3m)", "Gd on Y's site in different crystals"], "results": {"r²SCAN": {"method": {"name": "r²SCAN supercell at one k-point, searched from several starting structures in PBEsol, corrected for its size, and set against HSE06's band edges, with the energies of the states that are stable or nearly so from a larger supercell of 132 atoms, with the 4f electrons of Gd held in the core, as many as Gd³⁺ has", "program": "VASP 6.6.1 for the supercells and the alignment of the band edges, and our DFT code for the host's permittivities, gap in HSE06 and competing phases, with our own scripts for the search, the relaxations and the size correction", "known_error": "As it's run here, against 16 measured levels of s and p elements on a site (12 in Si or Ge), this method was 0.09 eV off on average, or 7% of the gap (34% at worst), where guessing mid-gap is 31% off. That passed our mark. It gave no value for 2 more. The tests of the method as it's run here weren't blind: the calculation, and our rules for which values count, were refined after results on those cases had been seen, though nothing was fitted to them. Any level at which the 4f shell of Gd gains or loses an electron is missing, and so is any charge that needs one. Formation energies were checked only for 8 interstitial 3d metals in Si, and were 0.43 eV (16%) from measured ones on average, and mostly too low.", "formation_energies": "They are VASP's, all raised by 0.25 eV, which is our DFT code's difference from it on single points at a charge of 0, each with its own elements. That is because VASP's PAW files here are lighter."}, "values": {"host_band_gap_in_HSE06_eV": 6.64, "stable_charges": [0, -1, -2], "further_charges_may_be_stable": true, "transition_levels": [{"charges": "0/-1", "above_valence_band_eV": 6.2, "below_conduction_band_eV": 0.44}, {"charges": "-1/-2", "above_valence_band_eV": 6.31, "below_conduction_band_eV": 0.33}], "formation_energy_with_fermi_level_at_valence_band_top_eV": {"0": 0.03, "-1": 6.23, "-2": 12.54}, "formation_energy_with_fermi_level_in_mid_gap_eV": 0.03, "growth_for_these_energies": {"favours_the_defect": "most", "chemical_potentials_from_elements_at_0_K_eV": {"Gd": 0.0, "Y": -0.2}, "in_equilibrium_with": ["solid GdOF from the Materials Project"]}, "unpaired_electrons_outside_4f_shells": {"0": 0, "-1": 1, "-2": 0}}, "bader_charges": {"method": "Bader's partition of r²SCAN's density in our DFT code, on VASP's structures and spins, in units of e. They are usually much smaller than formal charges.", "doubt": "For this defect, or for many in silicon, our DFT code warned of the partition, or left some electrons in basins without a nucleus. So all these charges may be far off.", "by_the_cell's_charge": {"+2": {"guest": 2.28, "atom_that_it_replaces": 2.29, "nearest_neighbours": [{"element": "O", "count": 4, "mean_charge": -1.26, "in_the_perfect_crystal": -1.44}, {"element": "F", "count": 4, "mean_charge": -0.84, "in_the_perfect_crystal": -0.85}]}, "0": {"guest": 2.25, "atom_that_it_replaces": 2.29, "nearest_neighbours": [{"element": "O", "count": 4, "mean_charge": -1.43, "in_the_perfect_crystal": -1.44}, {"element": "F", "count": 4, "mean_charge": -0.85, "in_the_perfect_crystal": -0.85}]}, "−1": {"guest": 2.17, "atom_that_it_replaces": 2.29, "nearest_neighbours": [{"element": "O", "count": 4, "mean_charge": -1.45, "in_the_perfect_crystal": -1.44}, {"element": "F", "count": 4, "mean_charge": -0.85, "in_the_perfect_crystal": -0.85}]}, "−2": {"guest": 2.08, "atom_that_it_replaces": 2.29, "nearest_neighbours": [{"element": "O", "count": 4, "mean_charge": -1.45, "in_the_perfect_crystal": -1.44}, {"element": "F", "count": 4, "mean_charge": -0.85, "in_the_perfect_crystal": -0.85}]}}}, "second_code": {"method": "Our DFT code repeated the stable states in r²SCAN as single points on VASP's structures and spins, with its own PAW files and its own energies of the elements. It then searched each for a lower electronic state, with the spin free and the atoms held. The structures, the band edges, any change in a larger supercell and any hydrogen-like estimate are taken from the first calculation, so those aren't checked. For a localised carrier only the closed shell at its structure was repeated, since its energy is taken from that.", "levels_above_valence_band": {"(0/−1)": {"VASP_eV": 6.2, "dft_eV": 6.17, "difference_as_percent_of_the_gap": -0.5}, "(−1/−2)": {"VASP_eV": 6.31, "dft_eV": 6.27, "difference_as_percent_of_the_gap": -0.6}}, "formation_energy_from_the_elements_in_mid_gap": {"VASP_eV": -0.02, "dft_eV": 0.23}, "search_by_charge": {"+2": "It found no state more than 0.05 eV lower.", "0": "It found no state more than 0.05 eV lower.", "−1": "It found no state more than 0.05 eV lower.", "−2": "It found no state more than 0.05 eV lower."}}, "g0w0": {"method": "Our DFT code ran G₀W₀ from r²SCAN, without spin–orbit coupling, on the host's own cell, with a k-mesh of 8×8×4, and on the defect's closed shells, with the supercell's 66 sites and one k-point. A closed shell's quasiparticle gives the level with the atoms held, and our own code corrects that for the cell's size, taking its charge as a point. VASP's energy of the relaxation that follows is added where an electron leaves, and subtracted where one arrives. A level that takes several electrons at once is the mean of its steps. These levels weren't converged in the cell's size or checked against measurements, and a d or f level can depend strongly on the functional from which G₀W₀ starts.", "host's_gap_eV": 7.62, "levels": {"(−1/−2)": {"r²SCAN's_level_as_percent_of_HSE06's_gap": 95, "G₀W₀'s_level_above_its_valence_band_eV": 6.93, "as_percent_of_its_gap": 91, "steps": [{"from_charge": -2, "to_charge": -1, "G₀W₀'s_level_with_the_atoms_held_eV": 5.96, "r²SCAN's_relaxation_energy_in_the_first_supercell_eV": 0.92, "change_in_a_larger_supercell_eV": 0.05}]}}}}, "HSE06": {"method": {"name": "HSE06 supercell at one k-point, with the atoms relaxed from where r²SCAN left them after a search in PBEsol, and corrected for its size, with r²SCAN's changes of energy in a larger supercell of 132 atoms, with the 4f electrons of Gd held in the core, as many as Gd³⁺ has", "program": "Our DFT code, after the semilocal runs in VASP 6.6.1, with our own scripts for the search, the relaxations and the size correction", "known_error": "As it's run here, against 18 measured levels of s and p elements on a site (13 in Si or Ge), this method was 0.08 eV off on average, or 9% of the gap (36% at worst), and mostly too high, where guessing mid-gap is 32% off. That passed our mark. The tests of the method as it's run here weren't blind: the calculation, and our rules for which values count, were refined after results on those cases had been seen, though nothing was fitted to them. Any level at which the 4f shell of Gd gains or loses an electron is missing, and so is any charge that needs one."}, "values": {"host_band_gap_eV": 6.64, "stable_charges": [0, -1, -2], "further_charges_may_be_stable": true, "transition_levels": [{"charges": "0/-1", "above_valence_band_eV": 6.26, "below_conduction_band_eV": 0.38}, {"charges": "-1/-2", "above_valence_band_eV": 6.31, "below_conduction_band_eV": 0.33}]}}, "DD-RSH-CAM": {"method": {"name": "DD-RSH-CAM supercell at one k-point, with the atoms relaxed from where r²SCAN left them after a search in PBEsol, and corrected for its size, with r²SCAN's changes of energy in a larger supercell of 132 atoms, with the 4f electrons of Gd held in the core, as many as Gd³⁺ has", "program": "Our DFT code, after the semilocal runs in VASP 6.6.1, with our own scripts for the search, the relaxations and the size correction", "known_error": "As it's run here, against 16 measured levels of s and p elements on a site (13 in Si or Ge), this method was 0.10 eV off on average, or 10% of the gap (42% at worst), and mostly too high, where guessing mid-gap is 31% off. That passed our mark. It gave no value for 2 more. The tests of the method as it's run here weren't blind: the calculation, and our rules for which values count, were refined after results on those cases had been seen, though nothing was fitted to them. Any level at which the 4f shell of Gd gains or loses an electron is missing, and so is any charge that needs one."}, "values": {"host_band_gap_eV": 8.52, "stable_charges": [0, -1, -2], "further_charges_may_be_stable": true, "transition_levels": [{"charges": "0/-1", "above_valence_band_eV": 7.53, "below_conduction_band_eV": 1.0}, {"charges": "-1/-2", "above_valence_band_eV": 7.63, "below_conduction_band_eV": 0.9}]}}}, "agreement": "The functionals r²SCAN, HSE06 and DD-RSH-CAM agree that this defect can turn negative (an acceptor level), and that it is stable at a charge of 0, −1 and −2. A level counts here however deep it is, and needn't dope the crystal. Further charges may be stable in each. Of the levels that can be compared, (0/−1) differs most: r²SCAN, HSE06 and DD-RSH-CAM put it 93%, 94% and 88% of the way up their gaps, and differ by 6% of the gap. These results aren't independent: the hybrids start from r²SCAN's structures and spins, or from each other's, and try no other charge, and r²SCAN takes HSE06's band edges.", "formation_energy_from_the_elements_in_mid_gap": {"about": "The guest comes from its element at 0 K, and any atom that it replaces returns to its own, so no compound limits their chemical potentials. The Fermi level is in the middle of HSE06's gap, and each method has its own lowest charge there. The elements have r²SCAN's structures and magnetic orders in each method, but for weak moments and moves worth under 0.05 eV, and any change that r²SCAN found in a larger supercell is added in each. Unless it's noted otherwise, the r²SCAN and rev-vdW-DF2 values are VASP's, shifted by our DFT code's difference from it on single points in r²SCAN. The HSE06 value comes from the same code and supercells as its levels, with no dispersion forces. The rev-vdW-DF2 value comes from single points in VASP on r²SCAN's structures and spins, at each charge within 0.5 eV of the lowest in r²SCAN. HSE06's and rev-vdW-DF2's formation energies haven't been checked against measurements. HSE06's value rests on elemental Y, and a hybrid is poorly suited to a metal with partly filled d bands. The shift of VASP's values is 0.25 eV upwards. The 4f electrons of Gd are held in the core, in the metal too, which may move all these values alike by some tenths of an eV.", "r²SCAN": {"program": "VASP, shifted towards our DFT code", "charge": 0, "energy_eV": 0.23}, "HSE06": {"program": "our DFT code", "charge": 0, "energy_eV": 0.27, "by_charge_with_fermi_level_at_valence_band_top_eV": {"0": 0.27, "−1": 6.53, "−2": 12.84}}, "rev-vdW-DF2": {"program": "VASP, shifted towards our DFT code", "charge": 0, "energy_eV": 0.31}, "agreement": {"on_the_sign": "they agree", "spread_eV": 0.08, "spread_as_percent_of_the_mean_size": 30}}, "explaining_quantities": {"about": "These are for the first supercell, and the charges that came out stable, except those whose energy is only an estimate. Each functional relaxes from the last one's structure, and stops once it's predicted to gain under 8 meV more (16 in r²SCAN, after its first step), so distances may be a few hundredths of an Å off its own minimum, or still the last one's. One k-point can split bonds that should be equal, by as much as 6% for a soft centre in a narrow gap, and so a splitting of that size doesn't show a real distortion. A guest's move off its site may be false too. Orbitals are Kohn–Sham ones at the supercell's one k-point, which misses the band edges, and count from that functional's own valence-band top with no correction for the cell's charge, so they aren't transition levels. The nearest atoms needn't all be bonded.", "host_band_edges_on_r²SCAN's_structure_with_the_mean_potentials_aligned": {"r²SCAN": {"valence_band_top_eV": 0.0, "conduction_band_bottom_eV": 5.5}, "HSE06": {"valence_band_top_eV": -0.74, "conduction_band_bottom_eV": 5.89}}, "host_static_permittivity_in_r²SCAN_principal_values": [11.8, 12.6, 12.6], "r²SCAN": {"moments_and_shares": "within VASP's atomic spheres", "nearest_atoms_of_the_replaced_atom_Å": {"O": [2.26, 2.26, 2.26, 2.27], "F": [2.42, 2.43, 2.43, 2.43]}, "by_charge": {"+2": {"is_settled": false, "nearest_atoms_Å": {"O": [2.21, 2.25, 2.32, 2.43], "F": [2.37, 2.4, 2.47, 2.49]}, "guest_off_its_site_Å": 0.08, "largest_move_of_a_host_atom_Å": 1.11, "the_cell's_moment_μB": 0, "highest_filled_orbital": {"eV": 0.05, "percent_on_the_guest": 2}, "lowest_empty_orbital": {"eV": 4.26, "percent_on_the_guest": 6}}, "+1": {"is_settled": false, "nearest_atoms_Å": {"O": [2.27, 2.28, 2.29, 2.29], "F": [2.44, 2.44, 2.48, 2.5]}, "guest_off_its_site_Å": 0.01, "largest_move_of_a_host_atom_Å": 0.18, "percent_of_the_trapped_carrier_on_the_guest": 0}, "0": {"no_atom_moved_in_this_functional": true, "nearest_atoms_Å": {"O": [2.28, 2.28, 2.28, 2.3], "F": [2.42, 2.43, 2.43, 2.44]}, "guest_off_its_site_Å": 0.01, "largest_move_of_a_host_atom_Å": 0.02, "the_cell's_moment_μB": 0, "highest_filled_orbital": {"eV": -0.01, "percent_on_the_guest": 1}, "lowest_empty_orbital": {"eV": 5.57, "percent_on_the_guest": 4}}, "-1": {"nearest_atoms_Å": {"O": [2.28, 2.28, 2.29, 2.33], "F": [2.43, 2.46, 2.48, 2.48]}, "guest_off_its_site_Å": 0.07, "largest_move_of_a_host_atom_Å": 0.1, "the_cell's_moment_μB": 1, "moment_on_the_guest_μB": 0.07, "highest_filled_orbital": {"eV": 4.56, "percent_on_the_guest": 11}, "lowest_empty_orbital": {"eV": 5.4, "percent_on_the_guest": 9}}, "-2": {"nearest_atoms_Å": {"O": [2.27, 2.27, 2.29, 2.38], "F": [2.41, 2.5, 2.52, 2.52]}, "guest_off_its_site_Å": 0.13, "largest_move_of_a_host_atom_Å": 0.15, "the_cell's_moment_μB": 0, "highest_filled_orbital": {"eV": 4.61, "percent_on_the_guest": 12}, "lowest_empty_orbital": {"eV": 5.68, "percent_on_the_guest": 2}}}}, "HSE06": {"moments_and_shares": "Hirshfeld's and Voronoi's, in our DFT code", "nearest_atoms_of_the_replaced_atom_Å": {"O": [2.26, 2.26, 2.26, 2.26], "F": [2.43, 2.43, 2.43, 2.43]}, "by_charge": {"+3": {"is_settled": false, "nearest_atoms_Å": {"O": [2.21, 2.24, 2.33, 2.89], "F": [2.31, 2.36, 2.37, 2.45]}, "guest_off_its_site_Å": 0.22, "largest_move_of_a_host_atom_Å": 0.77, "the_cell's_moment_μB": 1, "moment_on_the_guest_μB": 0.01, "highest_filled_orbital": {"eV": 0.01, "percent_on_the_guest": 0}, "lowest_empty_orbital": {"eV": 2.01, "percent_on_the_guest": 1}}, "+2": {"is_settled": false, "nearest_atoms_Å": {"O": [2.23, 2.27, 2.33, 2.45], "F": [2.38, 2.42, 2.48, 2.5]}, "guest_off_its_site_Å": 0.08, "largest_move_of_a_host_atom_Å": 1.11, "the_cell's_moment_μB": 0, "highest_filled_orbital": {"eV": 0.04, "percent_on_the_guest": 1}, "lowest_empty_orbital": {"eV": 6.06, "percent_on_the_guest": 4}}, "0": {"nearest_atoms_Å": {"O": [2.3, 2.3, 2.3, 2.3], "F": [2.44, 2.45, 2.45, 2.45]}, "guest_off_its_site_Å": 0.01, "largest_move_of_a_host_atom_Å": 0.03, "the_cell's_moment_μB": 0, "highest_filled_orbital": {"eV": -0.02, "percent_on_the_guest": 0}, "lowest_empty_orbital": {"eV": 6.69, "percent_on_the_guest": 3}}, "-1": {"nearest_atoms_Å": {"O": [2.3, 2.3, 2.3, 2.34], "F": [2.44, 2.48, 2.49, 2.49]}, "guest_off_its_site_Å": 0.06, "largest_move_of_a_host_atom_Å": 0.1, "the_cell's_moment_μB": 1, "moment_on_the_guest_μB": 0.12, "highest_filled_orbital": {"eV": 5.24, "percent_on_the_guest": 8}, "lowest_empty_orbital": {"eV": 6.57, "percent_on_the_guest": 5}}, "-2": {"nearest_atoms_Å": {"O": [2.29, 2.29, 2.3, 2.4], "F": [2.42, 2.51, 2.53, 2.53]}, "guest_off_its_site_Å": 0.13, "largest_move_of_a_host_atom_Å": 0.16, "the_cell's_moment_μB": 0, "highest_filled_orbital": {"eV": 5.1, "percent_on_the_guest": 9}, "lowest_empty_orbital": {"eV": 6.8, "percent_on_the_guest": 2}}}}, "DD-RSH-CAM": {"moments_and_shares": "Hirshfeld's and Voronoi's, in our DFT code", "nearest_atoms_of_the_replaced_atom_Å": {"O": [2.26, 2.26, 2.26, 2.26], "F": [2.43, 2.43, 2.43, 2.43]}, "by_charge": {"+3": {"is_settled": false, "nearest_atoms_Å": {"O": [2.22, 2.24, 2.34, 2.9], "F": [2.31, 2.35, 2.36, 2.46]}, "guest_off_its_site_Å": 0.23, "largest_move_of_a_host_atom_Å": 0.8, "the_cell's_moment_μB": 1, "moment_on_the_guest_μB": 0.01, "highest_filled_orbital": {"eV": -0.02, "percent_on_the_guest": 0}, "lowest_empty_orbital": {"eV": 4.8, "percent_on_the_guest": 1}}, "+2": {"is_settled": false, "nearest_atoms_Å": {"O": [2.23, 2.27, 2.33, 2.45], "F": [2.38, 2.42, 2.48, 2.5]}, "guest_off_its_site_Å": 0.08, "largest_move_of_a_host_atom_Å": 1.14, "the_cell's_moment_μB": 0, "highest_filled_orbital": {"eV": 0.01, "percent_on_the_guest": 0}, "lowest_empty_orbital": {"eV": 8.43, "percent_on_the_guest": 6}}, "0": {"nearest_atoms_Å": {"O": [2.31, 2.31, 2.31, 2.31], "F": [2.45, 2.45, 2.45, 2.45]}, "guest_off_its_site_Å": 0.02, "largest_move_of_a_host_atom_Å": 0.04, "the_cell's_moment_μB": 0, "highest_filled_orbital": {"eV": -0.03, "percent_on_the_guest": 0}, "lowest_empty_orbital": {"eV": 8.57, "percent_on_the_guest": 3}}, "-1": {"nearest_atoms_Å": {"O": [2.31, 2.31, 2.31, 2.36], "F": [2.44, 2.48, 2.49, 2.49]}, "guest_off_its_site_Å": 0.06, "largest_move_of_a_host_atom_Å": 0.11, "the_cell's_moment_μB": 1, "moment_on_the_guest_μB": 0.13, "highest_filled_orbital": {"eV": 5.82, "percent_on_the_guest": 8}, "lowest_empty_orbital": {"eV": 8.4, "percent_on_the_guest": 6}}, "-2": {"nearest_atoms_Å": {"O": [2.3, 2.3, 2.31, 2.42], "F": [2.43, 2.52, 2.54, 2.54]}, "guest_off_its_site_Å": 0.13, "largest_move_of_a_host_atom_Å": 0.17, "the_cell's_moment_μB": 0, "highest_filled_orbital": {"eV": 5.89, "percent_on_the_guest": 10}, "lowest_empty_orbital": {"eV": 8.7, "percent_on_the_guest": 2}}}}}, "structure": {"host": {"relaxed_in": "r²SCAN", "relaxed_by": "our DFT code", "cell": {"a": 3.796, "c": 18.899}, "sites": [["Y", "6c", 0, 0, 0.2415], ["O", "6c", 0, 0, 0.1213], ["F", "6c", 0, 0, 0.3695]], "starting_structure": "a measured one from the Crystallography Open Database"}, "defect_in_r²SCAN": {"supercell_vectors_Å": [[7.592, -6.575, 0.0], [-7.592, -2.192, 6.3], [-1.898, -7.671, -6.3]], "the_16_nearest_atoms_from_the_guest_by_charge_Å": {"+2, not settled": [["O", -0.01, -2.14, -0.55], ["O", 1.86, 1.14, -0.57], ["O", -0.04, 0.09, -2.31], ["F", -0.22, 2.18, 0.91], ["F", -0.06, 0.03, 2.4], ["O", -2.07, 1.07, -0.67], ["F", -1.99, -1.02, 1.04], ["F", 2.0, -0.94, 1.14], ["O", -3.04, 0.43, -1.62], ["Y", -0.07, -2.09, -2.85], ["Y", 1.87, 1.14, -2.81], ["Y", 1.87, -3.27, -0.03], ["Y", 3.77, 0.06, -0.04], ["Y", -1.94, -3.24, -0.01], ["Y", -1.74, 1.29, -3.12], ["Y", 1.81, 3.34, -0.03]], "+1, not settled": [["O", 0.0, -2.2, -0.56], ["O", 0.0, 0.0, -2.28], ["O", -1.92, 1.11, -0.56], ["O", 1.92, 1.11, -0.56], ["F", 1.91, -1.09, 1.05], ["F", -1.91, -1.09, 1.05], ["F", 0.0, -0.1, 2.48], ["F", 0.0, 2.31, 0.96], ["Y", -1.91, 1.09, -2.82], ["Y", 1.9, 1.08, -2.84], ["Y", 0.01, -2.2, -2.84], ["Y", 1.9, -3.28, -0.02], ["Y", -1.91, -3.28, -0.02], ["Y", 3.8, 0.0, 0.0], ["Y", -3.81, 0.0, -0.01], ["Y", 1.95, 3.29, -0.02]], "0": [["O", 0.0, -2.21, -0.57], ["O", -1.91, 1.11, -0.57], ["O", 1.91, 1.11, -0.57], ["O", 0.0, 0.0, -2.29], ["F", 0.0, 0.0, 2.42], ["F", 1.91, -1.1, 1.04], ["F", -1.91, -1.1, 1.04], ["F", 0.0, 2.2, 1.04], ["Y", -1.9, 1.1, -2.84], ["Y", 0.0, -2.2, -2.85], ["Y", 1.9, 1.1, -2.85], ["Y", 1.9, 3.29, -0.01], ["Y", 3.8, 0.0, -0.01], ["Y", 1.9, -3.29, -0.01], ["Y", -3.8, 0.0, -0.01], ["Y", -1.9, -3.29, -0.01]], "-1": [["O", -1.98, 1.0, -0.49], ["O", 1.98, 1.0, -0.49], ["O", 0.0, -0.14, -2.28], ["O", 0.0, -2.27, -0.52], ["F", 0.0, 2.14, 1.14], ["F", 0.0, -0.06, 2.46], ["F", 1.9, -1.16, 1.1], ["F", -1.9, -1.17, 1.09], ["Y", -1.85, 1.07, -2.75], ["Y", 1.85, 1.07, -2.75], ["Y", 0.0, -2.28, -2.8], ["Y", 1.85, 3.2, 0.0], ["Y", -1.85, 3.2, -0.01], ["Y", 3.82, -0.08, 0.04], ["Y", -3.83, -0.07, 0.05], ["Y", -1.89, -3.34, 0.05]], "-2": [["O", -2.03, 0.93, -0.43], ["O", 2.02, 0.93, -0.43], ["O", 0.0, -0.24, -2.28], ["O", 0.0, -2.33, -0.49], ["F", -0.01, 2.09, 1.2], ["F", 0.0, -0.11, 2.49], ["F", -1.89, -1.22, 1.12], ["F", 1.9, -1.21, 1.13], ["Y", -1.8, 1.05, -2.69], ["Y", 1.8, 1.05, -2.69], ["Y", -1.8, 3.12, -0.01], ["Y", 1.8, 3.12, -0.01], ["Y", 0.0, -2.35, -2.78], ["Y", 3.84, -0.14, 0.07], ["Y", -3.84, -0.13, 0.08], ["Y", -1.88, -3.38, 0.08]]}}}, "notes": {"on all the methods": ["Charges from +4 to −2 were calculated, in a supercell of 66 atoms whose images lie 10.0 Å apart. There, at one mean-value k-point, away from Γ, VASP relaxed 84 defect structures with PBEsol, and then, with r²SCAN, the best at each charge that the defect held. A relaxation stops, often at its first step in the second functional, once it is predicted to gain under 4 meV more in the first or 8 meV in the second (16 after its first step), and that gain is counted. One that runs out of steps may have up to 50 meV left. The size correction (after Kumagai and Oba) uses a static permittivity of 11.8 to 12.6 by axis. Of the structures in PBEsol, 44 began from random distortions, at charges of +3, +2, 0, −1 and −2, and 23 of these came to no usable end. Where PBEsol left other forms near the best there, the lowest few were relaxed in r²SCAN too. Last, three in PBEsol began from the best structure of a nearby charge, which led to a lower state at a charge of +2. That stage, with its finds carried to nearby charges, lowered the first supercell's own state by 0.15 eV at +2. Since the first supercell's size can decide between close structures, two more of them, at charges of +2 and −2, were relaxed in r²SCAN in a larger one too. For the charge −2 such a structure lies 0.26 eV (4% of HSE06's gap) below the earlier choice there, and 0.08 eV above it in the first supercell. It takes that one's place in both cells. A structure that was replaced didn't go on to the hybrids, in which it could be the lower.", "The 4f electrons of Gd are held in the core, so any band edge, level or trapping that they would bring is left out.", "An electron that might trap itself beside it wasn't sought.", "This Gd has its usual valence at a charge of 0, so at −2 the last electrons may be trapped on the host's atoms beside it.", "This Gd has no valence electron left to give once the defect's charge is 0, so at +2 the further holes are on the host's atoms.", "Only the nearest neighbours are listed, so longer bonds may be left out.", "Every value leaves out spin–orbit coupling, which in r²SCAN hardly changes the host's gap.", "The host was relaxed with its symmetry kept. On a coarser k-mesh that both codes took, VASP's gap with the supercell's PAW files differs from our DFT code's in HSE06 by −0.002 eV (+0.0%), and in DD-RSH-CAM by +0.013 eV (+0.2%).", "DD-RSH-CAM's share of exact exchange comes from the electronic permittivity in r²SCAN, and wasn't made self-consistent. Fitted to the screening in the random-phase approximation on r²SCAN's bands, its inverse range is 1.47 Å⁻¹.", "The search can still miss a lower structure. In 91 settled defects of a random sample, twelve further random starting structures at each charge that they held lowered the least energy at some Fermi level by over 0.1 eV in 11, in r²SCAN's first supercell. The median of those falls was 0.4 eV (17% of the gap), and the largest 1.9 eV. Counting unstable charges too, 27 of 424 states fell by over 0.1 eV. This record's values include no such further random structures.", "At a charge of +2, the search's last stage replaced its earlier state, for a gain of under 0.5 eV. That earlier state could still be the lower in a larger supercell or a hybrid.", "To scale any error here, 0.1 eV is 1.5% of this crystal's gap in HSE06. The tests and other runs of ours that the methods' notes cite mostly used earlier builds of the programs."], "on r²SCAN": ["Aligned by the mean electrostatic potential, HSE06's valence-band top lies 0.74 eV below r²SCAN's, and its conduction-band bottom 0.39 eV above r²SCAN's, whose gap is 5.50 eV with the supercell's settings. Unless it is said below, a deep level stays put while those edges move, so its depth changes by that edge's shift.", "With r²SCAN, VASP also relaxed the states that are stable or nearly so in a larger supercell, of 132 atoms whose images lie 12.8 Å apart, and corrected them likewise. That changed their energies by +0.05 eV at +2, −0.01 eV at +1 with the hole trapped, 0.00 eV at 0, +0.03 eV at −1 and +0.09 eV at −2. The results include those changes, while the structures are the first cell's. Any other charge takes the change of the nearest one that was repeated without a trapped carrier, or of that one's earlier structure where the larger cell chose another. Counting from the valence-band top, and with the structures that the larger cell chose, the first cell alone gave (+2/+1) unsettled at 0.52 eV; (+1/0) at 0.96 eV; (0/−1) at 6.17 eV; (−1/−2) at 6.26 eV. Not all of that is settled.", "At a charge of 0, it has 4 O at 2.28 Å and 4 F at 2.43 Å, where Y had 4 O at 2.26 Å and 4 F at 2.43 Å. At a charge of −1, with one unpaired electron and 63% of the atoms' spin on one Gd and five Y, it has 4 O at 2.28 to 2.33 Å and 4 F at 2.43 to 2.48 Å, where Y had 4 O at 2.26 Å and 4 F at 2.43 Å. At a charge of +2, it has 4 O at 2.21 to 2.43 Å and 4 F at 2.37 to 2.49 Å, where Y had 4 O at 2.26 Å and 4 F at 2.43 Å, and one O atom has moved 1.1 Å towards the defect's site, and two O have formed a bond of 1.51 Å. At a charge of −2, it has 4 O at 2.27 to 2.38 Å and 4 F at 2.41 to 2.52 Å, where Y had 4 O at 2.26 Å and 4 F at 2.43 Å. At a charge of +1 the defect has the localised hole. It is shared by two O, which close from 2.78 to 2.44 Å and hold 41% and 38% of its orbital.", "The following capture's numbers are only for information, and aren't settled, since the energy of one of its two charges isn't. At a charge of +1 the defect can capture an electron from the conduction-band bottom, which frees 5.67 eV. The atoms then move, by 2.6 amu^½ Å in mass-weighted distance, and give 1.67 eV to phonons, so the emission peaks at 4.01 eV. That relaxation includes its change of +0.17 eV from the first supercell to the larger one in r²SCAN. Of the first supercell's 1.50 eV, 0.43 eV is the correction for the cell's size, mostly for the ions' polarisation beyond it. The motion and its forces are only those within the cell. By the forces that set off that motion, the phonons' mean energy is 49 meV, and so the Huang–Rhys factor is 34. That makes the band 0.67 eV wide at half its height in the cold, and 0.78 eV at 300 K. The two states' parabolas cross 2.4 eV up, which is the classical barrier to capture without light. Any error in HSE06's gap passes into these energies.", "These further numbers aren't settled. A state at a charge of +3 isn't counted, since this method can't put a further, loosely held hole on the same footing as the trapped first one. If it is counted, then by r²SCAN's own states, at +4, +3, +2, 0, −1 and −2, without the trapped one, (+3/+2) lies 0.33 eV above the valence-band top.", "At a charge of +2, some of the holes are in a bond between the host's own O atoms. In r²SCAN the lowest such bond that we found in the perfect crystal, calculated likewise, has its own level (+2/0) 0.69 eV above the valence-band top. The defect's state in r²SCAN lies about as low as it would with such holes in such bonds far away, so they are taken as the host's, and that method counts no charge from +2 up. A hole traps itself beside it by 0.97 eV, and in the perfect crystal by 0.97 eV, so the defect hardly binds it, and the energy and levels at a charge of +1 aren't counted. Whether a charge more positive than 0 is stable isn't known, since that turns on an energy that this method can't give.", "These numbers aren't settled, and are only for information. With the Fermi level at the valence-band top, the formation energy came out at −1.40 eV at a charge of +2 and −0.94 eV at +1. A localised carrier's energy is from an orbital of the distorted cell without it, and moves with its band edge from r²SCAN to HSE06. Counted from the valence-band top, the runs put the level (+2/+1) at 0.46 eV and the level (+1/0) at 0.97 eV.", "F₂ and O₂ are taken as no richer than at 1000 K and 1 bar, and all else is at 0 K. With the Fermi level less than 0.41 eV below the conduction-band bottom its energy is below zero, so it would form until it had pushed the Fermi level back.", "The level (−1/−2) lies inside r²SCAN's own conduction band, and would leave the gap if it moved with that edge to HSE06's. By this method, the last electron at a charge of −1 and −2 is bound hardly more deeply, if at all, than one that traps itself in the perfect crystal, which gains perhaps 0.66 eV with its self-interaction avoided. So it may belong or pass to the host, and those charges may not be stable. The charge −1 is stable by only 0.05 eV, which is within this method's error, so it may not be stable at all. HSE06 often makes so wide a gap too narrow, by a few tenths of an eV or, in the widest, by over 2 eV, so levels may lie further from one edge or both than is given, and one just inside the true gap may be missed. The edges' error also passes into the formation energies of charged states, and of those with a shallow or localised carrier.", "The chemical potentials rest on energies at 0 K in r²SCAN, by our DFT code, of the elements, the host and any competing phases, each relaxed within its symmetry and searched for lower magnetic states in small cells. Those phases were picked from lists of known and predicted crystals by earlier calculations and learned potentials' estimates, so one may have been missed. Unmeasured cells that seem to be only the host with a little of the guest weren't counted.", "The formation energy depends only on the difference between the two chemical potentials, and other pairs may give the same.", "In our DFT code's runs too the 4f electrons of Gd were held in the core, which can put a potential that is counted from the metal some tenths of an eV off.", "Between the charges +2 and 0 this Gd's Bader charge changes by only 0.03 e, so the carriers that make that difference probably lie mostly on the host's atoms.", "Between the charges 0 and −2 this Gd's Bader charge changes by only 0.17 e, so the carriers that make that difference probably lie mostly on the host's atoms."], "on HSE06": ["Our DFT code then relaxed the perfect cell and six of the defect's structures in HSE06, on the same lattice. The perfect cell's atoms moved by up to 0.01 Å, which gained 0.02 eV, and the defect's structures were given the same moves beforehand. The valence-band top and the gap of 6.64 eV are HSE06's by our DFT code for the crystal's own cell, whose atoms were relaxed likewise, but on a k-mesh and with its symmetry kept. That hardly changed the gap.", "The study in r²SCAN has these doubts. At a charge of +2, some of the holes are in a bond between the host's own O atoms. In r²SCAN the lowest such bond that we found in the perfect crystal, calculated likewise, has its own level (+2/0) 0.69 eV above the valence-band top. The defect's state in r²SCAN lies about as low as it would with such holes in such bonds far away, so they are taken as the host's, and that method counts no charge from +2 up. A hole traps itself beside it by 0.97 eV, and in the perfect crystal by 0.97 eV, so the defect hardly binds it, and the energy and levels at a charge of +1 aren't counted. Whether a charge more positive than 0 is stable isn't known, since that turns on an energy that this method can't give. The hybrid started only from its structures, so a level beside a charge of +1 isn't settled here either.", "At a charge of +2, some of the holes are in a bond between the host's own O atoms. In HSE06 the lowest such bond that we found in the perfect crystal, calculated likewise, has its own level (+2/0) 0.91 eV above the valence-band top. The defect's state in HSE06 lies about as low as it would with such holes in such bonds far away, so they are taken as the host's, and that method counts no charge from +2 up. Whether a charge more positive than 0 is stable isn't known.", "At each structure's end our DFT code searched for a lower electronic state, with the net spin free. The atoms were held in that search, so it can miss a state that is lower only once they have moved. For the states that count it found none more than 0.03 eV lower.", "With r²SCAN, VASP also relaxed the states that are stable or nearly so in a larger supercell, of 132 atoms whose images lie 12.8 Å apart, and corrected them likewise. That changed their energies by +0.05 eV at +2, −0.01 eV at +1, 0.00 eV at 0, +0.03 eV at −1 and +0.09 eV at −2. HSE06 wasn't run in that cell, and its energies at those charges are given the same changes. Any other charge takes the change of the nearest one that was repeated without a trapped carrier, or of that one's earlier structure where the larger cell chose another. Where its own hole is spread and not trapped, that state takes the change of the one without it.", "As the Fermi level rises through the gap, the defect's charge seems to go from +3 to +2, then 0, then −1, then −2. (+3/+2) isn't settled, and came out 0.39 eV above the valence-band top and 6.25 eV below the conduction-band bottom. (+2/0) isn't settled, and came out 0.91 eV above the valence-band top and 5.72 eV below the conduction-band bottom. It takes more than one electron at once (negative U), and there the charge +1 lies 0.44 eV higher. (0/−1) lies 6.26 eV above the valence-band top and 0.38 eV below the conduction-band bottom. (−1/−2) lies 6.31 eV above the valence-band top and 0.33 eV below the conduction-band bottom.", "Counting from the valence-band top, the study from r²SCAN's energies, in the same gap, has (+2/+1) unsettled at 0.45 eV; (+1/0) at 0.97 eV; (0/−1) at 6.20 eV; (−1/−2) at 6.31 eV. That study's energy at a charge of +1 isn't plain r²SCAN's, whose self-interaction tends to spread a carrier. The trapped hole's energy is taken from its orbital, as calculated in the same structure without that carrier. Not all of that study's levels are settled.", "At a charge of 0, it has 4 O at 2.30 Å and 4 F at 2.45 Å, where Y had 4 O at 2.26 Å and 4 F at 2.43 Å. At a charge of −1, with one unpaired electron and 66% of the atoms' spin on one Gd and five Y, it has 4 O at 2.30 to 2.34 Å and 4 F at 2.44 to 2.49 Å, where Y had 4 O at 2.26 Å and 4 F at 2.43 Å. At a charge of +2, it has 4 O at 2.23 to 2.45 Å and 4 F at 2.38 to 2.50 Å, where Y had 4 O at 2.26 Å and 4 F at 2.43 Å, and one O atom has moved 1.1 Å towards the defect's site, and two O have formed a bond of 1.48 Å. At a charge of −2, it has 4 O at 2.29 to 2.40 Å and 4 F at 2.42 to 2.53 Å, where Y had 4 O at 2.26 Å and 4 F at 2.43 Å. At a charge of +3, with one unpaired electron and 89% of the atoms' spin on two O, it has 3 O at 2.21 to 2.33 Å and 4 F at 2.31 to 2.45 Å, where Y had 4 O at 2.26 Å and 4 F at 2.43 Å (of which 1 O is now 2.89 Å away), and 2 O atoms have moved 0.7 to 0.8 Å off their sites, and two O have formed a bond of 1.33 Å.", "The defect's own relaxation in HSE06 gained 0.14 eV at +3, 0.03 eV at +2, 0.02 eV at +1, 0.01 eV at 0, 0.01 eV at −1 and 0.02 eV at −2. With self-interaction taken out, the study in r²SCAN traps a hole 0.97 eV from the valence-band top, at a charge of +1. Methods can differ by half an eV or more on such a carrier, even on one structure.", "The following capture's numbers are only for information, and aren't settled, since one of its two states isn't counted as stable. At a charge of +2 the defect can capture an electron from the conduction-band bottom, which frees 5.29 eV. The atoms then move, by 8.7 amu^½ Å in mass-weighted distance, and give 4.60 eV to phonons, so the emission peaks at 0.69 eV. Of that relaxation, 0.35 eV is the correction for the cell's size, mostly for the ions' polarisation beyond it. The motion and its forces are only those within the cell. Any error in HSE06's gap passes into these energies. So this capture's relaxation may include a step from one well to another, which one pair of parabolas doesn't describe, and no phonon energy, Huang–Rhys factor, barrier or width is given. This capture is at the level (+2/+1), 1.35 eV above the valence-band top and 5.29 eV below the conduction-band bottom. That isn't among the levels above, since the state at a charge of +1 misses being stable by 0.44 eV where it comes nearest. In that state, with one unpaired electron and 92% of the atoms' spin on two O, it has 4 O at 2.30 Å and 4 F at 2.45 to 2.51 Å, where Y had 4 O at 2.26 Å and 4 F at 2.43 Å.", "The charge −1 is stable by only 0.02 eV, which is within this method's error, so it may not be stable at all. In the study in r²SCAN, the last electron at a charge of −1 and −2 is bound hardly more deeply, if at all, than one that traps itself in the perfect crystal, which gains perhaps 0.66 eV with its self-interaction avoided. So it may belong or pass to the host, and those charges may not be stable. HSE06 often makes so wide a gap too narrow, by a few tenths of an eV or, in the widest, by over 2 eV, so levels may lie further from one edge or both than is given, and one just inside the true gap may be missed.", "The search can miss holes that are trapped on separate anions, and the hybrid was given a further start for them only where its notes say so, on one choice of atoms. So a state with several holes may lie lower than any here, by some tenths of an eV or more, which would move or add levels on the valence band's side."], "on DD-RSH-CAM": ["Our DFT code then relaxed the perfect cell and six of the defect's structures in DD-RSH-CAM, on the same lattice. The perfect cell's atoms moved by up to 0.01 Å, which gained 0.02 eV, and the defect's structures were given the same moves beforehand. The valence-band top and the gap of 8.52 eV are DD-RSH-CAM's by our DFT code for the crystal's own cell, whose atoms were relaxed likewise, but on a k-mesh and with its symmetry kept. That hardly changed the gap. DD-RSH-CAM's share of exact exchange falls from 100% at short range to 31% at long range, which is the inverse of the crystal's electronic permittivity, and is half way between at 0.3 Å.", "The study in r²SCAN has these doubts. At a charge of +2, some of the holes are in a bond between the host's own O atoms. In r²SCAN the lowest such bond that we found in the perfect crystal, calculated likewise, has its own level (+2/0) 0.69 eV above the valence-band top. The defect's state in r²SCAN lies about as low as it would with such holes in such bonds far away, so they are taken as the host's, and that method counts no charge from +2 up. A hole traps itself beside it by 0.97 eV, and in the perfect crystal by 0.97 eV, so the defect hardly binds it, and the energy and levels at a charge of +1 aren't counted. Whether a charge more positive than 0 is stable isn't known, since that turns on an energy that this method can't give. The hybrid started only from its structures, so a level beside a charge of +1 isn't settled here either.", "At a charge of +2, some of the holes are in a bond between the host's own O atoms. In DD-RSH-CAM the lowest such bond that we found in the perfect crystal, calculated likewise, has its own level (+2/0) 2.20 eV above the valence-band top. The defect's state in DD-RSH-CAM lies about as low as it would with such holes in such bonds far away, so they are taken as the host's, and that method counts no charge from +2 up. Whether a charge more positive than 0 is stable isn't known.", "At each structure's end our DFT code searched for a lower electronic state, with the net spin free. The atoms were held in that search, so it can miss a state that is lower only once they have moved. For the states that count it found none more than 0.03 eV lower.", "With r²SCAN, VASP also relaxed the states that are stable or nearly so in a larger supercell, of 132 atoms whose images lie 12.8 Å apart, and corrected them likewise. That changed their energies by +0.05 eV at +2, −0.01 eV at +1, 0.00 eV at 0, +0.03 eV at −1 and +0.09 eV at −2. DD-RSH-CAM wasn't run in that cell, and its energies at those charges are given the same changes. Any other charge takes the change of the nearest one that was repeated without a trapped carrier, or of that one's earlier structure where the larger cell chose another. Where its own hole is spread and not trapped, that state takes the change of the one without it.", "As the Fermi level rises through the gap, the defect's charge seems to go from +3 to +2, then 0, then −1, then −2. (+3/+2) isn't settled, and came out 1.68 eV above the valence-band top and 6.85 eV below the conduction-band bottom. (+2/0) isn't settled, and came out 2.20 eV above the valence-band top and 6.32 eV below the conduction-band bottom. It takes more than one electron at once (negative U), and there the charge +1 lies 0.48 eV higher. (0/−1) lies 7.53 eV above the valence-band top and 1.00 eV below the conduction-band bottom. (−1/−2) lies 7.63 eV above the valence-band top and 0.90 eV below the conduction-band bottom.", "Counting from the valence-band top, the study from r²SCAN's energies, in HSE06's gap of 6.6 eV, has (+2/+1) unsettled at 0.45 eV; (+1/0) at 0.97 eV; (0/−1) at 6.20 eV; (−1/−2) at 6.31 eV. That puts (+1/0) 5.67 eV, (0/−1) 0.44 eV and (−1/−2) 0.33 eV below HSE06's conduction-band bottom. That study's energy at a charge of +1 isn't plain r²SCAN's, whose self-interaction tends to spread a carrier. The trapped hole's energy is taken from its orbital, as calculated in the same structure without that carrier. Not all of that study's levels are settled.", "At a charge of 0, it has 4 O at 2.31 Å and 4 F at 2.45 Å, where Y had 4 O at 2.26 Å and 4 F at 2.43 Å. At a charge of −1, with one unpaired electron and 66% of the atoms' spin on one Gd and five Y, it has 4 O at 2.31 to 2.36 Å and 4 F at 2.44 to 2.49 Å, where Y had 4 O at 2.26 Å and 4 F at 2.43 Å. At a charge of +2, it has 4 O at 2.23 to 2.45 Å and 4 F at 2.38 to 2.50 Å, where Y had 4 O at 2.26 Å and 4 F at 2.43 Å, and one O atom has moved 1.1 Å towards the defect's site, and two O have formed a bond of 1.46 Å. At a charge of −2, it has 4 O at 2.30 to 2.42 Å and 4 F at 2.43 to 2.54 Å, where Y had 4 O at 2.26 Å and 4 F at 2.43 Å. At a charge of +3, with one unpaired electron and 95% of the atoms' spin on two O, it has 3 O at 2.22 to 2.34 Å and 4 F at 2.31 to 2.46 Å, where Y had 4 O at 2.26 Å and 4 F at 2.43 Å (of which 1 O is now 2.90 Å away), and 2 O atoms have moved 0.7 to 0.8 Å off their sites, and two O have formed a bond of 1.29 Å.", "The defect's own relaxation in DD-RSH-CAM gained 0.29 eV at +3, 0.08 eV at +2, 0.05 eV at +1, 0.02 eV at 0, 0.03 eV at −1 and 0.04 eV at −2. With self-interaction taken out, the study in r²SCAN traps a hole 0.97 eV from the valence-band top, at a charge of +1. Methods can differ by half an eV or more on such a carrier, even on one structure.", "The following capture's numbers are only for information, and aren't settled, since one of its two states isn't counted as stable. At a charge of +2 the defect can capture an electron from the conduction-band bottom, which frees 5.85 eV. The atoms then move, by 8.9 amu^½ Å in mass-weighted distance, and give 4.96 eV to phonons, so the emission peaks at 0.89 eV. Of that relaxation, 0.35 eV is the correction for the cell's size, mostly for the ions' polarisation beyond it. The motion and its forces are only those within the cell. Any error in DD-RSH-CAM's gap passes into these energies. So this capture's relaxation may include a step from one well to another, which one pair of parabolas doesn't describe, and no phonon energy, Huang–Rhys factor, barrier or width is given. This capture is at the level (+2/+1), 2.68 eV above the valence-band top and 5.85 eV below the conduction-band bottom. That isn't among the levels above, since the state at a charge of +1 misses being stable by 0.48 eV where it comes nearest. In that state, with one unpaired electron and 93% of the atoms' spin on two O, it has 4 O at 2.31 Å and 4 F at 2.45 to 2.52 Å, where Y had 4 O at 2.26 Å and 4 F at 2.43 Å.", "The charge −1 is stable by only 0.05 eV, which is within this method's error, so it may not be stable at all. In the study in r²SCAN, the last electron at a charge of −1 and −2 is bound hardly more deeply, if at all, than one that traps itself in the perfect crystal, which gains perhaps 0.66 eV with its self-interaction avoided. So it may belong or pass to the host, and those charges may not be stable. In our tests on oxides of Zn, Cd or main-group metals, DD-RSH-CAM's gap was usually wider than the measured one, in nine of them by 0.7 eV on average. So this gap may be too wide, and levels may lie nearer one edge or both than is given.", "The search can miss holes that are trapped on separate anions, and the hybrid was given a further start for them only where its notes say so, on one choice of atoms. So a state with several holes may lie lower than any here, by some tenths of an eV or more, which would move or add levels on the valence band's side."]}, "run_times": ["HSE06 single point, with a search for lower states, in our DFT code, 2 runs (66 atoms): 251 to 680 s each on 8 vCPUs (AMD EPYC, Intel Xeon).", "HSE06 relaxation, with a search for lower states, in our DFT code, 8 runs (66 atoms): 174 to 1,251 s each on 8 vCPUs (AMD EPYC, Intel Xeon).", "HSE06 band edges of the host in our DFT code (6 atoms): 12 s on 16 vCPUs (AMD EPYC).", "HSE06 relaxation of the host's own cell in our DFT code (6 atoms): 43 s on 8 vCPUs (AMD EPYC).", "HSE06 band edges of the host in our DFT code (6 atoms): 22 s on 8 vCPUs (AMD EPYC).", "DD-RSH-CAM single point, with a search for lower states, in our DFT code, 2 runs (66 atoms): 415 to 999 s each on 8 vCPUs (AMD EPYC).", "DD-RSH-CAM relaxation, with a search for lower states, in our DFT code, 8 runs (66 atoms): 368 to 3,686 s each on 8 vCPUs (AMD EPYC, Intel Xeon).", "DD-RSH-CAM band edges of the host in our DFT code (6 atoms): 27 s on 16 vCPUs (AMD EPYC).", "DD-RSH-CAM relaxation of the host's own cell in our DFT code (6 atoms): 59 s on 8 vCPUs (AMD EPYC).", "DD-RSH-CAM band edges of the host in our DFT code (6 atoms): 104 s on 8 vCPUs (Intel Xeon).", "HSE06 single point of a reference in our DFT code, 2 runs (2 atoms): 27 to 32 s each on 8 vCPUs (AMD EPYC).", "r²SCAN single point, with a search for lower states, in our DFT code, 6 runs (66 atoms): 31 to 99 s each on 8 vCPUs (AMD EPYC, Intel Xeon).", "r²SCAN single point of a reference in our DFT code, 2 runs (2 atoms): 4 to 7 s each on 8 vCPUs (AMD EPYC).", "G₀W₀ of the host in our DFT code (6 atoms): 42 s on 16 vCPUs (AMD EPYC).", "G₀W₀ of a doped supercell in our DFT code (66 atoms): 46 s on 16 vCPUs (Intel Xeon)."]}